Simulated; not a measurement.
{"material": "amorphous B₃₆Ge₃₄Si₃₀ oxide", "nominal_atomic_percent": {"B": 12.77, "Ge": 12.06, "O": 64.54, "Si": 10.64}, "how_its_cells_were_made": "The learned potential PET-MAD-S 1.6 cooled 6 melts of about 100 atoms (starting temperature 4000 to 4400 K) at 110 to 120 K/ps, with its pressure corrected to DFT's, to 45% of their starting temperature, and then to 300 K in a few ps. VASP, in r²SCAN+rVV10 without spin, then relaxed each glass's atoms and volume at 0 K. Springs kept the hot anions from pairing. So fast a quench leaves more disorder than a real glass has, and the composition may really crystallise or unmix.", "cell": "Number 4 of 6. One cell's values scatter about the glass's.", "atoms_in_the_cell": {"B": 12, "Ge": 12, "O": 62, "Si": 10}, "structure": {"method": "A learned potential's quench, last relaxed in r²SCAN+rVV10 by our DFT code.", "cubic_cell_side_angstrom": 11.216, "positions_angstrom": {"B": [[1.27, 10.28, 0.46], [9.96, 7.91, 6.2], [4.62, 3.8, 1.51], [9.38, 8.06, 3.09], [10.28, 4.52, 4.79], [8.83, 4.86, 10.99], [9.05, 2.76, 3.64], [6.12, 0.77, 1.34], [0.27, 9.25, 3.84], [8.88, 5.51, 6.5], [6.63, 1.93, 3.6], [4.08, 6.54, 10.64]], "Ge": [[3.83, 0.01, 10.91], [4.83, 1.43, 5.86], [7.9, 4.04, 8.52], [0.87, 0.78, 7.15], [2.87, 7.96, 4.39], [10.96, 7.96, 1.02], [3.51, 2.19, 8.58], [8.83, 0.56, 0.26], [10.43, 9.66, 9.94], [10.05, 2.09, 8.98], [0.32, 5.1, 0.44], [1.3, 4.44, 8.75]], "O": [[4.05, 1.54, 10.1], [3.3, 6.46, 0.55], [0.64, 6.53, 1.4], [6.4, 3.83, 9.35], [8.59, 2.51, 8.08], [5.47, 3.42, 0.52], [9.35, 7.97, 1.74], [1.06, 3.63, 1.01], [2.92, 3.8, 8.91], [8.23, 8.08, 3.8], [9.77, 3.93, 3.68], [5.24, 5.84, 10.54], [4.82, 5.02, 2.12], [0.26, 5.18, 4.78], [2.33, 1.0, 8.07], [7.22, 1.08, 0.57], [4.76, 8.72, 7.61], [8.92, 10.43, 10.34], [2.44, 3.97, 5.55], [7.74, 2.7, 3.3], [3.54, 2.99, 1.78], [3.32, 1.53, 5.0], [9.83, 4.96, 0.68], [7.55, 5.01, 0.22], [2.35, 5.1, 2.72], [10.69, 9.3, 8.3], [9.7, 1.87, 10.69], [0.83, 9.31, 1.34], [0.8, 1.94, 5.86], [3.71, 7.34, 9.62], [8.3, 10.65, 4.13], [10.65, 8.16, 3.66], [9.53, 0.04, 1.77], [2.46, 6.62, 5.41], [0.56, 10.62, 10.55], [7.81, 5.29, 7.33], [5.14, 11.18, 0.83], [0.1, 7.89, 6.41], [9.3, 9.1, 5.96], [0.92, 5.49, 10.07], [0.24, 3.06, 8.72], [3.67, 7.37, 2.96], [3.84, 9.95, 9.74], [1.04, 10.4, 6.49], [2.12, 8.64, 8.08], [5.98, 1.2, 2.65], [10.52, 8.03, 10.56], [10.97, 10.52, 3.8], [9.76, 1.61, 3.89], [6.64, 9.11, 5.68], [9.21, 6.78, 6.21], [4.08, 8.96, 5.09], [1.11, 5.39, 7.31], [9.13, 4.6, 9.67], [9.51, 4.44, 5.94], [10.62, 0.69, 8.12], [6.16, 2.01, 4.89], [5.07, 11.03, 6.41], [1.59, 9.08, 4.07], [4.74, 2.37, 7.34], [1.52, 2.65, 3.44], [2.44, 10.94, 0.72]], "Si": [[2.09, 3.56, 2.26], [1.56, 5.33, 5.75], [9.62, 0.09, 3.4], [5.13, 9.44, 6.2], [0.75, 9.05, 7.35], [2.03, 2.51, 4.97], [6.15, 4.54, 10.79], [3.61, 8.69, 8.75], [3.53, 6.04, 2.11], [8.05, 9.25, 4.94]]}}, "density": {"method": "The volume that VASP's r²SCAN+rVV10 gave after the learned potential's quench.", "known_error": "It was 4% from the measured density (root mean square) in 45 oxide glasses and dense films.", "g_per_cm3": 2.68}, "thermal_conductivity": {"method": "Calculated by the harmonic theory of Allen and Feldman, in r²SCAN+rVV10 without spin, by our plane-wave PAW DFT code. That relaxed the cell's atoms again at its volume, to 0.003 eV/Å, and found its force constants by perturbation theory, at 500 eV and Γ. They were interpolated to 4×4×4 wavevectors, with the long-ranged forces of the Born charges. A mode's diffusivity sums its couplings to the others by the heat flux, and we gave that sum's delta function a Gaussian's standard deviation of 1.6 meV, which is four spacings of the lower half of the modes. The modes have Bose–Einstein statistics, and the structure is frozen at every temperature. Anharmonicity, the long free paths of sound waves, any electrons' heat and a film's interfaces are left out.", "known_error": "It usually reads low, and it failed its check on films. For about 55 bulk oxide glasses at room temperature, it gave a median 0.8 of the measured value, and 0.65 to 1.1 for eight in ten. About a quarter of those were measured as diffusivities, which we multiplied by our own heat capacities. For 19 oxide and nitride films the median was 0.8 too, but that range was 0.5 to 1.6, and it predicted the changes between one laboratory's films no better than assuming none. In–Zn and In–Ga–Zn oxides read 0.45 to 0.75, and no oxide of Hf or Zr could be checked. Other temperatures are nearly unchecked, and the cold values can be much lower still, as Si₃N₄'s was at 100 K.", "at_300_k_w_per_m_k": 0.568, "along_x_y_and_z_at_300_k_w_per_m_k": [0.615, 0.485, 0.604], "by_temperature_w_per_m_k": {"100 K": 0.348, "150 K": 0.44, "200 K": 0.498, "250 K": 0.538, "300 K": 0.568, "400 K": 0.612, "500 K": 0.642, "600 K": 0.663}}, "dielectric_response": {"method": "Perturbation theory in r²SCAN+rVV10 by our DFT code, on a shifted 2×2×2 mesh, with the ions' part from the harmonic modes at Γ. One soft mode can dominate that part in a cell.", "known_error": "These weren't themselves checked against measurements. In 356 oxide cells both constants were a median 2% above those of a method in VASP, whose static constant erred by about 25% against measured oxides. That one was 1.6 to 1.8 times too high for five of nine films with much La or Zr, and only 0.4 to 0.6 of the four highest measured constants, those of Nb₂O₅, SrTa₂O₆, LaLuO₃ and a bismuth borate.", "electronic_dielectric_constant": 2.3, "static_dielectric_constant": 4.25, "mean_born_charges_e": {"B": 2.28, "Ge": 3.2, "O": -1.59, "Si": 3.29}}, "run_times": ["r²SCAN+rVV10 relaxation, perturbation theory with a field and Allen–Feldman sums in our DFT code (96 atoms): 471 s on 16 vCPUs (AMD EPYC)."]}